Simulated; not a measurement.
{"formula": "TbN", "space_group": "Fm-3m", "property": "the elastic constants, and the bulk, shear and Young's moduli", "method": {"name": "small strains, starting from the crystal as relaxed in RPBE", "program": "our DFT code", "run_in": "RPBE", "as_run": ["Our DFT code strained the relaxed crystal, in RPBE."], "in_general": "The cell is strained slightly along each independent direction, its atoms are relaxed, and the elastic constants are read from the stresses, in the ground state's own method and magnetic order. The moduli are Hill's means for a dense polycrystal at 0 K. They say how a perfect crystal gives at first, and nothing of when it yields or breaks. Our DFT code, VASP or ABINIT gives the forces and stresses, and our own scripts fit the constants to them. Outside our DFT code they also relax the atoms, and they correct VASP's stress for its cutoff.", "caveats": ["Our PAW files hold the 4f electrons of Tb in the core, as those of a trivalent ion, so its 4f moments and levels are left out unless a method treats that shell by name."]}, "notes": ["Our DFT code strained the relaxed crystal, in RPBE."], "values": {"bulk_modulus_in_GPa": 148, "shear_modulus_in_GPa": 114, "Young's_modulus_in_GPa": 273}, "structure": {"cell": {"a": 4.983}, "sites": [["Tb", "4a", 0, 0, 0], ["N", "4b", 0.5, 0.5, 0.5]], "relaxed_in": "RPBE", "starting_structure": "a measured one from the Crystallography Open Database"}, "notes_on_the_results": {"notes": ["Elastic constants in GPa (atoms relaxed under strains of about 1%): C₁₁ = 297, C₁₂ = 74.4, C₄₄ = 116.", "A polycrystal, by Hill's mean: bulk modulus 148 GPa, shear modulus 114 GPa, Young's modulus 273 GPa, Poisson's ratio 0.19."]}, "run_times": {"this_calculation": ["Our DFT code, RPBE relaxation in a fixed cell for the elastic constants, 2 runs (2 atoms, 23×23×23 k-mesh, 1 step): 3 to 9 s each on 16 vCPUs."]}}